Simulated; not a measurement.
{"formula": "Sc3Ni2", "space_group": "P-3m1", "property": "relaxed structure and formation energy", "method": {"name": "r²SCAN", "program": "dft", "known_error": "On alloys and other crystals with few anions or none in our tests, it missed measured formation enthalpies by 0.05 eV per atom and volumes by 1.5% on average. Its competing phases and elements may have used any of our builds. Put on one zero, their energies agreed within 0.13 meV per atom in nine of ten, but about one magnetic run in fifty ended in another state."}, "notes": ["A learned potential took the relaxation's first steps, and DFT finished it. No distortion of lower symmetry was looked for, except any that an order of spins or orbitals brings, so the crystal may be unstable against one.", "The hull is built from a list of measured and predicted phases of these elements, in the same method. Most of those were relaxed by a learned potential and then loosely by DFT, which in a few left the potential's cell as it was.", "In our tests the cohesive energies of 22 transition metals missed by 0.4 eV per atom on average, and a compound carries its elements' errors in proportion.", "The states at the Fermi level are averaged over about 0.1 eV.", "A label such as Sc1 counts that element's sites, in the structure's order.", "The formation energy is relative to hcp Sc (ferromagnetic in r²SCAN, unlike the real metal; the moments lower that metal by about 40 meV per Sc atom) and ferromagnetic fcc Ni."], "structure": {"cell": {"a": 4.395, "c": 5.453}, "sites": [["Sc", "1a", 0, 0, 0], ["Sc", "2d", "1/3", "2/3", 0.3363], ["Ni", "2d", "1/3", "2/3", 0.8492]], "relaxed_in": "r²SCAN", "before_relaxation": {"source": "a calculated one from the Alexandria database", "space_group": "P-3m1", "cell": {"a": 4.436, "c": 5.454}, "sites": [["Sc", "1a", 0, 0, 0], ["Sc", "2d", "1/3", "2/3", 0.3369], ["Ni", "2d", "1/3", "2/3", 0.8473]]}}, "values": {"formation_energy_eV_per_atom": -0.335, "energy_above_hull_meV_per_atom": 54, "cohesive_energy_eV_per_atom": 4.61, "band_gap_eV": 0.0, "states_at_fermi_level_per_eV_per_atom": 0.51, "unenhanced_sommerfeld_coefficient_mJ_per_K2_per_mol_of_atoms": 1.2, "density_g_per_cm3": 4.59, "volume_Å3_per_atom": 18.25, "magnetic_order": "none", "dimensions_of_bonding": 3, "is_polar": false, "nearest_neighbours_Å": {"Sc–Ni": 2.66}, "neighbours": {"Sc1": "6 Ni at 2.67 Å and 6 Sc at 3.13 Å", "Sc2": "5 Ni (1 at 2.66, 3 at 2.73 and 1 at 2.80 Å) and 6 Sc (3 at 3.10 and 3 at 3.13 Å)", "Ni": "8 Sc at 2.66 to 2.80 Å and 3 Ni at 3.02 Å"}, "lowest_mixture_of_other_formulas": [{"formula": "Sc2Ni", "space_group": "Pnma", "share_of_atoms": 0.6, "formation_energy_eV_per_atom": -0.337, "structure_is_by_analogy": true}, {"formula": "ScNi", "space_group": "Pm-3m", "share_of_atoms": 0.4, "formation_energy_eV_per_atom": -0.466, "structure_is_from": "the Materials Project"}], "energy_above_that_mixture_meV_per_atom": 54}, "notes_on_the_results": {"notes": ["Another structure of this formula, one from OQMD in space group R-3, lies 17 meV per atom below the crystal. That structure has a formation energy of −0.352 eV per atom and 18.0 Å³ per atom, and is listed with 15 atoms in its primitive cell. On its own mesh of k-points, that structure's gap is zero in r²SCAN.", "No lower state came from starting with parallel spins."]}, "run_times": {"relaxation_and_ground_state": ["The learned potential PET-OMat, first guess at the structure, which DFT may not use (5 atoms): 5 s on 4 vCPUs (AMD EPYC).", "r²SCAN single point, 5 runs (5 atoms): from 6 s (448 k-points, light settings) to 14 s (448 k-points, spin-polarised, light settings) on 4 vCPUs (Intel Xeon), summing to 50 s.", "r²SCAN relaxation (5 atoms, 525 k-points, 5 steps): 18 s on 4 vCPUs (Intel Xeon).", "r²SCAN single point with band energies (5 atoms, 525 k-points, bands at 231 k-points): 16 s on 4 vCPUs (Intel Xeon).", "Together these used 5.9 vCPU-minutes."]}}